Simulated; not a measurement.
{"film": "amorphous In–Ga–Zn oxide (In:Ga:Zn = 3:2:1)", "defect": "two H in an oxygen vacancy", "method": "Plane-wave PAW DFT in VASP 6.6.1, with the potentials In_d, Ga_d_GW, Zn, O and H, at 450 eV, in a periodic amorphous cell of about 72 metal atoms, made self-consistent at the one k-point (¼, ¼, ¼). Each run begins with a rough one in PBEsol, which in a charged cell gives a BRMIX warning, as it starts from neutral atoms. Every run is a single point at a structure that r²SCAN relaxed in our DFT code, in a cell that a learned potential had quenched. A defect's structure is a minimum from a search about one site. It needn't be the lowest there, nor its charge the stable one. The cell has one defect for about 100 O, and a uniform background cancels any charge. Its O are matched to the perfect film's by the least movement, which also names any vacant site, and a distance from the defect is from the nearest of that site and its H. r²SCAN and LAK are meta-GGAs, and HSE06 is a screened hybrid. A shift is a core electron's binding energy, as XPS sees it, less its element's mean in the perfect cell. An initial-state shift has no hole, and is that of the depth of r²SCAN's 1s level, for the metals too. A shift with the hole comes from the cost in total energy of taking an electron from one atom's O 1s, In 3d, Ga 2p or Zn 2p shell and out of the cell, while the valence electrons relax, without spin, and the atoms and the other core electrons are held. That cost less the 1s level's depth is set against its mean over eight O, or two atoms of that metal, drawn at random from the perfect cell, and the difference is added to the initial-state shift. A defect's cell is aligned with the perfect one on the levels of the half of the atoms that lie furthest from the defect. The atoms described are any hydroxyl's O, the nearest metal to any H on metal and, where electrons are trapped, the nearby metal or pair of metals whose spheres gain most s electrons in r²SCAN. Beside an H, those must also match the metals that hold the electrons in our DFT code. If that leaves no O or no metal, the most changed one is added, which is that within 4 Å whose 1s level the defect moves most, up or down. In, Ga and Zn count as bonded to O within 2.65, 2.35 and 2.5 Å, and to H within 2.45, 2.2 and 2.25, and H to O within 1.3.", "film's_making": "The film is modelled by 8 cubic, periodic and stoichiometric cells of 174 atoms, with no surface and no hydrogen of their own. A learned potential cooled each from a melt, at 10 K/ps from 1,900 to 700 K, at no pressure. r²SCAN relaxed the cells to zero pressure, though a cube keeps a shear stress of about 1 GPa, and aged them: it put a vacancy (neutral, and +2) or a proton at each O, or a hydride beside each metal atom, relaxed, undid that and relaxed again, and kept any form that was over 0.04 eV lower with no O–O or metal–metal bond. A wider search can still find lower ones. A sputtered or ALD film isn't made so, and its structure may differ.", "known_errors": "An initial-state shift can have the wrong sign beside a defect: in our first 450 or so defects, r²SCAN's hole added 0.4 to 1.0 eV at a hydroxyl, and took 0.3 to 1.0 eV from a metal with trapped electrons, 0.2 ± 0.1 from a hydride's metal and 0.1 ± 0.2 from an O beside a vacancy. Beside a charged defect that was alone, with no free carriers, the shifts would be roughly 0.2 eV higher for each positive charge and lower for each negative one, which can be 100% of them, and that isn't added. The few drawn atoms leave the zero of the shifts with a hole unsure by about 0.04 eV, or 8% of a shift of 0.5 eV. In five defects' cells, a cutoff of 600 eV or four k-points moved r²SCAN's shifts by at most 0.01 eV, or 2% of their mean size. Between gases, such shifts were within about 5% of those of PySCF with all electrons, though each metal had only two or three gases. No larger cell was tried, and no second code has repeated a film.", "lab_check": "Against hydroxyls' measured O 1s shifts in eight crystalline hydroxides and oxyhydroxides, r²SCAN's were 14% (0.16 eV) off on average, mostly too small, which passes our bar of 25%. LAK's and HSE06's were 12% off. In amorphous InGaZnO₄, ZnGa₂O₄ and ZnAl₂O₄, seven separations of O 1s from a metal's line, less the same in that metal's own oxide, were 92% (0.23 eV) off in r²SCAN, which misses that bar, though the sources themselves scatter by 0.1 to 0.3 eV. The shifts of metal–metal bonds in GaSe and InSe had the right sign and were 33% too small, but are too few for a test. No shift at a vacancy or a hydride was checked.", "series": "XPS shifts: pairs of H in oxygen vacancies in amorphous In–Ga–Zn oxide (In:Ga:Zn = 3:2:1)", "cell": {"name": "cell 5, site 73", "atoms_with_no_defect": "In36 Ga24 Zn12 O102", "side_Å": 12.98, "film's_density_g/cm³": 6.15}, "charge": "0", "hydrogen_is": "two H on metals", "metals_about_the_vacant_site_in_the_perfect_film": "In2Ga", "atoms_within_4_Å_of_the_defect_or_described_below,_by_their_numbers_in_this_cell,_xyz_in_Å": "the vacant site: 0.61 -1.42 -0.62; H 173: 0.00 0.00 0.00; H 174: 0.48 -1.90 -0.92; Ga 42: 1.59 -2.69 -1.74; In 1: -0.12 -1.28 1.41; In 27: 0.80 0.10 -1.84; In 4: -2.33 0.29 -0.61; O 124: 0.82 0.94 2.17; O 96: -1.88 -1.71 0.26; O 168: -1.13 1.01 -2.06; O 141: 0.54 -3.63 -2.90; O 92: 2.41 -3.65 -0.43; O 117: 2.49 0.71 -0.62; O 76: 2.58 -1.36 -2.57; O 160: -1.77 1.98 0.81; O 88: -0.04 -0.89 -3.52; Ga 40: -0.89 -2.52 -3.41; O 163: 1.98 -1.74 1.98; O 145: 0.02 -3.49 1.63; Ga 53: 1.85 -3.54 1.37; Zn 62: -2.21 -3.52 -0.52; In 2: 2.76 0.41 1.58; In 14: 0.06 2.90 1.42; O 120: 0.90 3.10 -0.52; O 110: -1.44 -0.52 2.90; O 159: -2.27 -3.06 -2.39; Ga 51: -2.46 1.12 2.38; O 136: 1.41 1.89 -2.86; Ga 52: 2.52 2.54 -1.32; O 134: -3.63 0.27 1.14; In 12: 4.24 -0.46 -1.45", "atoms": [{"line": "O 1s of atom 124", "is": "the most changed O within 4 Å", "neighbours_(and_how_many_O_each_metal_has)": "In at 2.09 Å (6 O), In at 2.20 Å (6 O), In at 2.23 Å (6 O), In at 2.53 Å (5 O)", "from_the_defect_Å": 2.5, "in_the_perfect_film": "In at 2.09 Å (6 O), In at 2.26 Å (6 O), In at 2.32 Å (6 O), In at 2.36 Å (6 O)", "moved_from_there_Å": 0.31, "initial-state_shift_in_r²SCAN_eV": -0.41, "of_which_the_change_from_the_perfect_film_eV": -0.39, "shift_with_the_hole_eV": {"r²SCAN": -0.72, "LAK": -0.74, "HSE06": -0.73}}, {"line": "In 3d of atom 1", "is": "the nearest metal to an H on metal", "neighbours": "O at 2.14, 2.14, 2.22, 2.22 and 2.53 Å; H at 1.91 Å; nearest metal Ga at 3.00 Å", "from_the_defect_Å": 1.91, "in_the_perfect_film": "O at 2.11, 2.14, 2.18, 2.20, 2.29 and 2.36 Å; nearest metal Ga at 2.96 Å", "moved_from_there_Å": 0.11, "initial-state_shift_in_r²SCAN_eV": 0.37, "of_which_the_change_from_the_perfect_film_eV": 0.28, "shift_with_the_hole_eV": {"r²SCAN": 0.16, "LAK": 0.18, "HSE06": 0.16}}, {"line": "Ga 2p of atom 42", "is": "the nearest metal to an H on metal", "neighbours": "O at 1.82, 1.82 and 1.86 Å; H at 1.58 Å; nearest metal In at 2.90 Å", "from_the_defect_Å": 1.58, "in_the_perfect_film": "O at 1.81, 1.83, 1.84 and 1.87 Å; nearest metal In at 2.87 Å", "moved_from_there_Å": 0.18, "initial-state_shift_in_r²SCAN_eV": 0.07, "of_which_the_change_from_the_perfect_film_eV": 0.11, "shift_with_the_hole_eV": {"r²SCAN": -0.04, "LAK": -0.06, "HSE06": -0.06}}], "other_atoms_within_4_Å": {"columns": "the atom (and its neighbours), its distance from the defect in Å, its initial-state shift in r²SCAN, and the change in that from the perfect film, in eV", "rows": ["In 27 (5 O and 2 H, was 6 O) 1.96 0.14 0.41", "In 4 (6 O and 1 H, was 6 O) 2.43 -0.15 -0.03", "O 96 (In3Zn) 2.55 -0.26 0.00", "O 168 (In2Ga) 2.56 -0.22 -0.07", "O 141 (Ga3) 2.62 0.04 -0.29", "O 92 (InGa2) 2.66 0.48 -0.05", "O 117 (In3Ga) 2.67 -0.10 0.14", "O 76 (In3Ga) 2.73 0.08 -0.05", "O 160 (In2Ga2) 2.78 0.07 -0.05", "O 88 (In2Ga) 2.84 -0.48 -0.33", "Ga 40 (4 O) 2.91 -0.30 -0.20", "O 163 (In3Ga) 2.95 0.24 0.22", "O 145 (In2Ga) 3.04 -0.03 0.00", "Ga 53 (4 O) 3.14 0.07 0.05", "Zn 62 (4 O) 3.16 0.06 -0.09", "In 2 (6 O) 3.21 -0.46 -0.06", "In 14 (6 O) 3.23 -0.10 -0.13", "O 120 (In2Ga) 3.27 -0.43 -0.04", "O 110 (In2GaZn) 3.28 0.32 -0.01", "O 159 (GaZn2) 3.32 -0.28 -0.08", "Ga 51 (5 O) 3.60 0.06 -0.06", "O 136 (In2Ga2) 3.71 0.21 -0.08", "Ga 52 (5 O) 3.81 -0.12 0.00", "O 134 (In3Ga) 3.81 -0.23 0.04", "In 12 (6 O) 3.85 0.06 0.01"]}, "initial-state_shifts_in_r²SCAN_of_the_cell's_101_O": {"mean_change_from_the_perfect_film_of_the_16_within_4_Å_eV": -0.07, "greatest_eV": {"here": 0.87, "at_the_same_sites_in_the_perfect_film": 0.63}, "number_over_+0.8_eV": {"here": 1, "at_the_same_sites_in_the_perfect_film": 0}}, "mean_seconds_for_one_hole_on_16_vCPUs,_with_the_last_two_starting_from_r²SCAN's_orbitals": {"the start in PBEsol": 269, "r²SCAN": 480, "LAK": 542, "HSE06": 3161}, "run_times": ["r²SCAN ground state, with core levels and field gradients, in VASP, 2 runs (174 to 175 atoms): 596 to 1,087 s each on 16 vCPUs (AMD EPYC, Intel Xeon).", "single points with a core hole in r²SCAN, then LAK, then HSE06, in VASP, 3 runs (175 atoms): 3,605 to 5,398 s each on 16 vCPUs (AMD EPYC, Intel Xeon).", "LAK ground state, with core levels and field gradients, in VASP (175 atoms): 782 s on 16 vCPUs (AMD EPYC).", "HSE06 ground state, with core levels and field gradients, in VASP (175 atoms): 3,508 s on 16 vCPUs (AMD EPYC)."]}